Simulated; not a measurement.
{"formula": "GeSeF", "space_group": "C2/m", "property": "electric field gradients and quadrupole couplings", "method": {"name": "r²SCAN+rVV10", "program": "dft", "known_error": "In our tests on 74 crystals, 83 quadrupole couplings of various elements lay typically 10% from the measured ones, and within 25% four times in five, though small ones can be far off."}, "notes": ["The gradients are for atoms at rest. Vzz is the tensor's principal value of largest size. A coupling is the size of eQVzz/h, for the isotope's tabulated quadrupole moment Q (Stone, IAEA, INDC(NDS)-0833, 2021).", "The remaining notes are on the crystal's structure and ground state.", "The gap in r²SCAN+rVV10 is typically 20 to 30% too narrow, by our tests."], "caution": "Some of these results are doubtful; see the notes after them.", "structure": {"cell": {"a": 14.712, "b": 3.599, "c": 5.435, "beta": 107.79}, "sites": [["Ge", "4i", 0.0827, 0, 0.4967], ["Se", "4i", 0.3698, 0, 0.7125], ["F", "4i", 0.1483, 0, 0.8248]], "relaxed_in": "r²SCAN+rVV10", "starting_structure": "a calculated one from the Alexandria database"}, "values": {"sites": {"Ge": {"Vzz_1e21_V_per_m2": 6.3, "asymmetry": 0.95, "Vzz_axis": "towards a neighbouring F", "isotope": "73Ge", "quadrupole_coupling_size_MHz": 29.8, "highest_NQR_line_MHz": 4.59}, "Se": {"Vzz_1e21_V_per_m2": -43.2, "asymmetry": 0.37}, "F": {"Vzz_1e21_V_per_m2": 15.3, "asymmetry": 0.03}}}, "ground_state": {"method": "r²SCAN+rVV10", "program": "dft", "energy_above_hull_meV_per_atom": 88, "magnetic_order": "none"}, "notes_on_the_results": {"notes": ["By Löwdin's projections, Ge's p orbital along the axis of Vzz holds 0.51 electrons, and the two across it 0.78 each on average. These counts move charge from anions to cations, so they compare only between sites with like neighbours, and to about 0.03 electron. In our tests such counts followed large changes of a gradient, but not always those of about 10%.", "Where the asymmetry is near 1, Vzz's sign and axis say little."]}, "run_times": {"this_property": ["r²SCAN+rVV10 single point with electric field gradients (6 atoms, 288 k-points): 14 s on 4 vCPUs (AMD EPYC).", "r²SCAN+rVV10 single point (6 atoms, 288 k-points): 20 s on 4 vCPUs (AMD EPYC).", "Together these used 2.3 vCPU-minutes."]}}